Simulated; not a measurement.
{"formula": "MgIrCuAl", "space_group": "F-43m", "property": "Mössbauer parameters", "of": {"nucleus": "193Ir"}, "method": {"name": "r²SCAN", "program": "dft", "known_error": "In our tests its isomer shifts missed 7 measured ones by 0.12 mm/s on average, of a range of 2.5, but none was in an alloy."}, "notes": ["The parameters are for atoms at rest. They are calculated with harder PAW data than usual. Velocities are for the γ ray of 73 keV.", "The isomer shift is against Ir metal, from the density at the nucleus by a straight line that is fitted to the measured shifts of 7 sites. So few sites make the known error itself unsure, and five of them are complex ions, which we calculated in salts of our own choice.", "The values leave out spin–orbit coupling."], "values": {"sites": {"Ir": {"isomer_shift_mm_per_s": 0.9, "quadrupole_splitting_mm_per_s": 0}}}, "structure": {"cell": {"a": 6.059}, "sites": [["Mg", "4a", 0, 0, 0], ["Ir", "4c", 0.25, 0.25, 0.25], ["Cu", "4d", 0.75, 0.75, 0.75], ["Al", "4b", 0.5, 0.5, 0.5]], "relaxed_in": "r²SCAN", "starting_structure": "a calculated one from the Open Quantum Materials Database"}, "ground_state": {"method": "r²SCAN", "program": "dft", "energy_above_hull_meV_per_atom": 94, "magnetic_order": "none"}, "notes_on_the_results": {"notes": ["By Löwdin's projections, Ir's d orbitals hold 8.50 electrons. These counts move charge from anions to cations, so they compare only between sites with like neighbours, and to about 0.03 electron."]}, "run_times": {"this_property": ["r²SCAN single point with electric field gradients, 2 runs (4 atoms, 800 eV cutoff): 1.7 min (19×19×19 k-mesh) and 3.3 min (26×26×26 k-mesh) on 4 vCPUs (Intel Xeon).", "r²SCAN single point (4 atoms, 16×16×16 k-mesh): 26 s on 4 vCPUs (Intel Xeon).", "Together these used 22 vCPU-minutes."]}}